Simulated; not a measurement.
{"formula": "Cu3NbTe4", "space_group": "P-43m", "property": "electronic permittivity and Born charges", "method": {"name": "HSE06 perturbation theory, with the ions held, on the structure from r²SCAN+rVV10", "program": "dft", "known_error": "In our tests of HSE06 on 19 crystals without moments, the electronic permittivity was typically 2% from the measured one, and at worst 35% too low."}, "notes": ["The indices and the reflectance, at normal incidence, hold well below the gap and above the vibrations, and the polarisability is by Clausius and Mossotti's relation.", "Tensors have x along a and y in the plane of a and b, and a Born tensor is that of the atom at its site's listed position, with a row for each direction of the field.", "The structure's stability wasn't tested in HSE06.", "The values leave out spin–orbit coupling.", "The remaining notes are on the crystal's structure and ground state.", "r²SCAN+rVV10 puts Cu's and Ag's filled d levels too high, so such a compound's gap is typically 0.6 to 1.1 eV too narrow, and can close."], "caution": "Some of these results are doubtful; see the notes after them.", "structure": {"cell": {"a": 5.905}, "sites": [["Cu", "3c", 0, 0.5, 0.5], ["Nb", "1b", 0.5, 0.5, 0.5], ["Te", "4e", 0.2407, 0.2407, 0.2407]], "relaxed_in": "r²SCAN+rVV10", "starting_structure": "a calculated one from the Materials Project"}, "values": {"electronic_permittivity": 8.42, "refractive_index": 2.9, "principal_refractive_indices": [2.903, 2.903, 2.903], "birefringence": 0.0, "reflectance_below_the_gap": 0.238, "electronic_polarisability_Å3_per_formula_unit": 35.0, "electronic_permittivity_tensor": [[8.42, 0, 0], [0, 8.42, 0], [0, 0, 8.42]], "born_charges_e": [{"site": "Cu", "mean": 0.17, "tensor": [[0.23, 0, 0], [0, 0.15, 0], [0, 0, 0.15]]}, {"site": "Nb", "mean": 1.36}, {"site": "Te", "mean": -0.47, "tensor": [[-0.47, -0.62, -0.62], [-0.62, -0.47, -0.62], [-0.62, -0.62, -0.47]]}]}, "ground_state": {"method": "r²SCAN+rVV10", "program": "dft", "energy_above_hull_meV_per_atom": 0, "magnetic_order": "none"}, "notes_on_the_results": {"notes": ["Where the gap without exact exchange is narrow or closed, as it is here, HSE06's electronic permittivity can be far off."]}, "run_times": {"this_property": ["HSE06 single point (8 atoms, 3×3×3 k-mesh): 15 s on 16 vCPUs (AMD EPYC).", "HSE06 DFPT permittivity and Born charges with their ground state (8 atoms, 3×3×3 k-mesh, 8×8×8 k-mesh for the field's response in a reduced basis, 2×2×2 k-mesh for the exact exchange in that response): 6.0 min on 16 vCPUs (AMD EPYC).", "Together these used 1.7 vCPU-hours."]}}